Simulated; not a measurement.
{"formula": "Rb2KBiF6", "space_group": "Fm-3m", "property": "refractive index and optical absorption", "method": {"name": "r²SCAN with spin–orbit coupling, by independent particles, with the shift that would give HSE06's gap without the coupling, and without excitons, local fields or phonons", "program": "dft", "known_error": "In our tests it missed 15 measured gaps of compounds of Tl, Pb or Bi by 0.4 eV on average, mostly too low, and eight refractive indices were 4% too high."}, "notes": ["Each transition is smeared by 0.1 eV, which limits how well an onset is placed.", "The remaining notes are on the crystal's structure and ground state.", "A real form can lie above another if it is made at high pressure or temperature. DFT can also misrank two forms, as r²SCAN puts rutile above anatase, and hcp Co above bcc.", "Without spin–orbit coupling, the gap in r²SCAN of a compound of Pb, Bi or Po can be far wider than the real one, as it is in PbTe and Bi₂Te₃.", "With spin–orbit coupling a gap in r²SCAN is usually too narrow, so it needn't be nearer the real one than the gap without."], "values": {"refractive_index_at_long_wavelengths": 1.51, "electronic_permittivity": 2.29, "refractive_index_at_589_nm": 1.53, "abbe_number": 38, "onset_of_direct_absorption_at_1_per_μm_eV": 5.39, "onset_above_band_gap_eV": 0.01, "onset_of_direct_absorption_at_10_per_μm_eV": 5.4, "direct_absorption_at_589_nm_per_μm": 0, "efficiency_of_an_ideal_solar_cell_0.5_μm_thick_by_direct_absorption_percent": 0.0}, "structure": {"cell": {"a": 9.486}, "sites": [["Rb", "8c", 0.25, 0.25, 0.25], ["K", "4a", 0, 0, 0], ["Bi", "4b", 0.5, 0.5, 0.5], ["F", "24e", 0.2633, 0, 0]], "relaxed_in": "r²SCAN", "starting_structure": "a measured one from the Crystallography Open Database"}, "ground_state": {"method": "r²SCAN", "program": "dft", "energy_above_hull_meV_per_atom": 50, "magnetic_order": "none"}, "notes_on_the_results": {"notes": ["Every transition is moved up by 0.86 eV, which without the coupling would make the least direct gap 6.21 eV, as in HSE06. The coupling narrows r²SCAN's least direct gap by 0.81 eV, to 4.53 eV, which the shift makes 5.39 eV. It narrows r²SCAN's band gap by 0.75 eV, and the same change turns the 6.13 eV in HSE06 into 5.38 eV.", "Up to 12 eV, the mean ε₂, smoothed, has 6 peaks, of which the lowest in energy and the most prominent are 2.8 at 5.6 eV, 1.2 at 6.9 eV, 2.5 at 8.1 eV and 1.8 at 9.9 eV.", "Without the coupling, by the same functional and shift, absorption would reach 1 per μm at 6.21 eV, which is 0.08 eV above its band gap of 6.13 eV; the index at 589 nm would be 1.52; the Abbe number would be 45.9; a film's efficiency would be 0.0%.", "The remaining notes are on the crystal's structure and ground state.", "Another structure of this formula, one from Alexandria in space group P2_1/c, lies 43 meV per atom below the crystal."]}, "run_times": {"this_property": ["r²SCAN single point (10 atoms, 4×4×4 k-mesh): 5 s on 4 vCPUs (AMD EPYC).", "HSE06 single point with band energies (10 atoms, 3×3×3 k-mesh, bands at 4 k-points): 9 s on 16 vCPUs (Intel Xeon).", "r²SCAN+SOC single point with band energies (10 atoms, 4×4×4 k-mesh, with a search for the band edges over many further k-points): 6 s on 16 vCPUs (AMD EPYC).", "r²SCAN+SOC single point with independent-particle optics (10 atoms, 4×4×4 k-mesh, 24×24×24 k-mesh for the optics, 82 empty bands): 14 min on 16 vCPUs (AMD EPYC).", "r²SCAN single point with independent-particle optics (10 atoms, 4×4×4 k-mesh, 24×24×24 k-mesh for the optics, 41 empty bands): 72 s on 16 vCPUs (AMD EPYC).", "r²SCAN single point with independent-particle optics (10 atoms, 5×5×5 k-mesh, 41 empty bands): 54 s on 4 vCPUs (AMD EPYC).", "Together these used 4.2 vCPU-hours."]}}